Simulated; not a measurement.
{"formula": "SrSn2Se4", "space_group": "Fdd2", "property": "the gap and the moments in a hybrid functional", "method": {"name": "a hybrid functional, starting from the crystal as relaxed in r²SCAN+rVV10", "program": "dft", "settings": {"hybrid": "r2SCANh"}, "run_in": "r²SCANh", "as_run": ["The DFT code calculated the crystal as relaxed in r²SCAN+rVV10, with no atom moved, in r²SCANh, which has 10% exact exchange at every range, with the rest of exchange and correlation from r²SCAN."], "in_general": "Bands and any moments are made self-consistent in the hybrid from the ground state's magnetic order, with atoms held and without spin–orbit coupling. The less a crystal screens, the more exact exchange it needs. In our tests against 125 nonmagnetic solids' measured gaps, HSE06 was mostly nearer where PBE0 gave under 5 eV, which averaged 0.5 too wide. PBE0 was nearer above. Beyond 6.5 eV both fell short. The DFT code gives the levels and the moments, and our own scripts find the band edges among them."}, "notes": ["The DFT code calculated the crystal as relaxed in r²SCAN+rVV10, with no atom moved, in r²SCANh, which has 10% exact exchange at every range, with the rest of exchange and correlation from r²SCAN."], "values": {"band_gap_by_r²SCANh_in_eV": 1.97}, "structure": {"cell": {"a": 21.085, "b": 21.079, "c": 15.098}, "sites": [["Sr", "8a", 0, 0, 0], ["Sr", "8a", 0, 0, 0.4777], ["Sr", "16b", 0.0031, 0.2465, 0.9911], ["Sn", "16b", 0.0575, 0.1259, 0.1938], ["Sn", "16b", 0.0856, 0.3764, 0.2714], ["Sn", "16b", 0.1064, 0.3744, 0.7759], ["Sn", "16b", 0.1126, 0.1247, 0.7525], ["Se", "16b", 0.0376, 0.3744, 0.5915], ["Se", "16b", 0.0249, 0.1221, 0.8676], ["Se", "16b", 0.0147, 0.1274, 0.3503], ["Se", "16b", 0.0299, 0.3763, 0.0771], ["Se", "16b", 0.1099, 0.2228, 0.6539], ["Se", "16b", 0.1101, 0.028, 0.6511], ["Se", "16b", 0.1191, 0.2224, 0.1422], ["Se", "16b", 0.1191, 0.0288, 0.1432]], "relaxed_in": "r²SCAN+rVV10", "starting_structure": "a measured one from the Crystallography Open Database"}, "notes_on_the_results": {"notes": ["Band gap (r²SCANh): 1.97 eV, indirect, from a point near k = (0.28, 0, 0.32) to a point near k = (0, 0, 0.39). At their nearest, the two edges' k-points lie 0.09 Å⁻¹ apart. The least direct gap is 2.00 eV, at a point near k = (0, 0, 0.33). r²SCAN+rVV10's own gap is 1.50 eV, and its least direct gap is 1.53 eV. Here k is in the reciprocal axes of the conventional cell."]}, "run_times": {"this_calculation": ["r²SCANh single point with band energies (56 atoms, 4 k-points, bands at 3 k-points): 5.6 min on 32 vCPUs (AMD EPYC)."]}}